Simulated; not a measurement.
{"formula": "GaV4S8", "space_group": "Pmn2_1", "property": "relaxed structure and ground state", "method": {"name": "r²SCAN0", "program": "dft", "in_general": "The crystal is relaxed with density functional theory in a plane-wave PAW code, using r²SCAN0, a hybrid of r²SCAN with a quarter of exact exchange, with spin. DFT starts from a learned potential's guess (PET-MAD or PET-OMat) where that lies near the starting structure, and from the starting structure too where the guess goes far. A few collinear magnetic orders are tried wherever a moment survives, and the relaxation keeps the starting symmetry unless such an order lowers it. All this is at 0 K, for perfectly ordered crystals, without zero-point energy, spin–orbit coupling, a Hubbard U or long-range dispersion forces. Here r²SCAN relaxes each crystal first and searches its magnetic orders. r²SCAN0 then relaxes it again on a coarser k-mesh, and its energy is corrected to the usual mesh by the change that r²SCAN shows between the two. In HSE06, where we tested it, that leaves an error of about 2 meV per atom in an insulator, and up to 20 in a metal. Where both functionals give a crystal no moments and a gap of over 0.15 eV, and r²SCAN shows that the coarser mesh displaces its structure, that is corrected in the same way."}, "structure": {"cell": {"a": 7.103, "b": 7.031, "c": 9.754}, "sites": [["Ga", "2a", 0, 0.2466, 0], ["V", "2a", 0, 0.0222, 0.402], ["V", "2a", 0, 0.491, 0.3853], ["V", "4b", 0.2377, 0.252, 0.6086], ["S", "2a", 0, 0.4805, 0.6288], ["S", "2a", 0, 0.5169, 0.129], ["S", "2a", 0, 0.9831, 0.1359], ["S", "2a", 0, 0.9986, 0.623], ["S", "4b", 0.2331, 0.756, 0.3674], ["S", "4b", 0.237, 0.2485, 0.3729]], "relaxed_in": "r²SCAN0", "starting_structure": "a measured one from the Crystallography Open Database", "before_relaxation": {"space_group": "F-43m", "cell": {"a": 9.661}, "sites": [["Ga", "4a", 0, 0, 0], ["V", "16e", 0.394, 0.394, 0.394], ["S", "16e", 0.1358, 0.1358, 0.1358], ["S", "16e", 0.6293, 0.6293, 0.6293]]}}, "values": {"volume_Å3_per_atom": 18.74, "density_g_per_cm3": 3.61, "formation_energy_eV_per_atom": -1.402, "band_gap_eV": 2.37, "least_direct_gap_eV": 2.58, "magnetic_order": "ferromagnetic", "net_spin_moment_μB_per_formula_unit": 7.0, "largest_atomic_spin_moment_μB": 1.73}, "measured": ["Measured at an unlisted temperature, in space group F-43m: a = 9.661 Å (Pocha et al., Chemistry of Materials 12, 2882, 2000; COD 4002263). The relaxed volume is 8.1% larger. The relaxed crystal is less symmetric than the measured one: its cell's shape differs by strains of up to 1.6%, and its atoms are displaced by up to 0.22 Å. The measured crystal has half as many atoms in its primitive cell."], "notes_on_the_results": {"notes": ["Relaxed GaV₄S₈: space group Pmn2_1, 26 atoms in the primitive cell, 18.74 Å³ per atom, 3.61 g/cm³", "The crystal began in space group F-43m with 13 atoms in the primitive cell, and lost some of that symmetry.", "Neighbours: Ga has 4 S (2 at 2.28 and 2 at 2.30 Å) [GaS₄ tetrahedron]. V1 has 6 S at 2.16 to 2.61 Å and 2 V at 3.09 Å [VS₆ octahedron, uneven bonds, angles 78 to 100°]. V2 has 6 S at 2.38 to 2.51 Å [VS₆ octahedron, angles 83 to 95°]. V3 has 6 S at 2.30 to 2.53 Å and 1 V at 3.09 Å [VS₆ octahedron, uneven bonds, angles 80 to 96°]. S1 and S6 have 3 V at 2.30 to 2.40 Å. S2, S3 and S5 have 1 Ga at 2.28 to 2.30 Å and 3 V at 2.48 to 2.61 Å. S4 has 3 V (1 at 2.16 and 2 at 2.46 Å).", "Formation energy: −1.402 eV per atom, from α-Ga (space group Cmce), bcc V (space group Im-3m, ferromagnetic in the lowest state that our search found in r²SCAN0, unlike the real metal) and orthorhombic S₈ (space group Fddd).", "Magnetism: undecided, since r²SCAN0 can't rank its best parallel and opposed orders. The results here are for the one that is ferromagnetic, with a net moment of 7.00 μB per formula unit (μ₀M = 0.335 T). The moments within atomic spheres, whose radii are about 0.4 of each atom's shortest bond and so grow with it, are V2 1.73, V1 1.27, V3 1.71, S3 −0.04, S2 −0.04, S5 −0.05, S4 −0.13, S1 −0.08, S6 −0.10 μB. r²SCAN's lowest order has no gap, so the orders were also searched in r²SCAN with a U, and its best with opposed spins was then relaxed in r²SCAN0 too. In r²SCAN0 that lies 0.5 meV per V above parallel spins, which is too little to rank them. In r²SCAN itself, the best order with opposed spins lies 13.5 meV per V above parallel spins. The parallel state has little or no gap there.", "r²SCAN had relaxed the crystal to 17.57 Å³ per atom.", "Band gap (r²SCAN0): 2.37 eV, from the top of the valence bands at Γ in the majority spin to the bottom of the conduction bands at Γ in the other. The least direct gap within one spin is 2.58 eV, at Γ. On this structure r²SCAN's gap is 0.15 eV, from a point near k = (0.27, 0, 0) to Γ, and its least direct gap within one spin is 0.18 eV. Here k is in the reciprocal axes of the conventional cell."]}, "run_times": {"this_calculation": ["r²SCAN single point, 10 runs: from 7 s (13 atoms, 5×5×5 k-mesh, light settings) to 27 s (26 atoms, 32 k-points, spin-polarised) on 4 vCPUs (AMD EPYC), summing to 2.8 min.", "r²SCAN single point, 9 runs (26 atoms, spin-polarised): from 13 s (108 k-points, light settings) to 1.9 min (200 k-points) on 16 vCPUs, summing to 5.7 min.", "r²SCAN relaxation, 3 runs (spin-polarised): from 13 s (13 atoms, 6×6×6 k-mesh, 6 steps) to 70 s (26 atoms, 96 k-points, 11 steps) on 16 vCPUs (AMD EPYC), summing to 99 s.", "r²SCAN+U single point, 4 runs: from 4 s (13 atoms, 4×4×4 k-mesh, light settings) to 2.4 min (26 atoms, 32 k-points, spin-polarised, light settings) on 4 vCPUs (AMD EPYC), summing to 3.2 min.", "r²SCAN+U single point (26 atoms, 32 k-points, spin-polarised, light settings): 58 s on 16 vCPUs (Intel Xeon).", "r²SCAN+U search for the lowest filling of the orbitals, 2 runs (13 atoms, 16 k-points, spin-polarised, light settings): 6 to 62 s each on 4 vCPUs (AMD EPYC).", "r²SCAN+U single point, 10 runs (spin-polarised): from 6 s (13 atoms, 3×3×3 k-mesh, light settings) to 45 s (13 atoms, 4×4×4 k-mesh) on 4 vCPUs (AMD EPYC), summing to 4.3 min.", "r²SCAN+U single point (26 atoms, 108 k-points, spin-polarised): 97 s on 16 vCPUs (Intel Xeon).", "r²SCAN0 single point, 2 runs (13 atoms, 4×4×4 k-mesh, spin-polarised): 89 s to 2.5 min each on 16 vCPUs.", "r²SCAN0 single point, 3 runs (26 atoms, 32 k-points, spin-polarised): 6.3 to 16 min each on 32 vCPUs (AMD EPYC), summing to 37 min.", "PBEsol+U single point, 5 runs (spin-polarised): from 4 s (13 atoms, 16 k-points) to 19 s (26 atoms, 8 k-points) on 4 vCPUs (AMD EPYC), summing to 58 s.", "PBEsol+U search for the lowest filling of the orbitals, 4 runs (spin-polarised, light settings): from 38 s (13 atoms, 16 k-points) to 5.2 min (26 atoms, 8 k-points) on 4 vCPUs (AMD EPYC), summing to 13 min.", "PBEsol+U single point, 11 runs (spin-polarised): from 6 s (13 atoms, 16 k-points) to 18 s (26 atoms, 8 k-points) on 4 vCPUs (AMD EPYC), summing to 2.1 min.", "r²SCAN0 single point, 3 runs (26 atoms, 32 k-points, spin-polarised): 90 s to 2.3 min each on 32 vCPUs (AMD EPYC), summing to 6.0 min.", "r²SCAN0 single point (26 atoms, 3×3×3 k-mesh, spin-polarised): 2.6 min on 16 vCPUs (AMD EPYC).", "r²SCAN0 relaxation, 2 runs (26 atoms, 32 k-points, spin-polarised): 16 min (6 steps) and 3.1 h (17 steps) on 32 vCPUs (AMD EPYC).", "r²SCAN0 relaxation (13 atoms, 4×4×4 k-mesh, spin-polarised, 5 steps): 7.7 min on 16 vCPUs (Intel Xeon).", "r²SCAN0 relaxation (26 atoms, 32 k-points, spin-polarised, 6 steps): 7.8 min on 32 vCPUs (AMD EPYC).", "r²SCAN single point with band energies, 2 runs (26 atoms, 200 k-points, spin-polarised): 88 s (bands at 19 k-points) and 2.2 min (bands at 73 k-points) on 16 vCPUs (AMD EPYC).", "r²SCAN0 single point with band energies (26 atoms, 3×3×3 k-mesh, bands at 4 k-points, spin-polarised): 4.7 min on 16 vCPUs (AMD EPYC).", "Together these used 144 vCPU-hours."]}}